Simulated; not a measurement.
{"material": "amorphous SiO₂/largely crystalline HfO₂ with an oxide layer of 50% Lu and 50% Pa", "family": "dipole layers between amorphous silica and largely crystalline hafnia", "design": {"dopant": "Lu", "codopant": "Pa", "share": 50}, "added_cations_1e14_per_cm2": {"Lu": 3.63, "Pa": 3.63}, "method": "Learned potentials made this structure. NEP89 quenched the two films, and PET-MAD relaxed them, and then, with every mass set to 25 u, melted the middle of the stack at 5000 K, held it at 3200 K for 4.5 ps, cooled it to 1400 K in 9 ps and then to 100 K, and relaxed it. r²SCAN at 500 eV (PAW, Γ point, dipole correction) then relaxed it for up to 12 steps, towards 0.12 eV/Å. Atoms tagged 0 stayed where the potentials put them, and those tagged 2 moved as one body. The undoped stacks' and crystalline oxides' values were calculated beforehand in the DFT code, with the same PAW files. A threshold shift is the vacuum step of a blank, which is the same stack with a layer of HfO₂, less this stack's.", "check_against_measurements": "This method missed its check: for six elements, differences between mean shifts were 0.32 V off, where 0.25 was allowed and predicting no change gives 0.44. That supports a large change's direction, and not its size. The other quantities are unchecked. No measured shift was compared for Lu. No measured shift was compared for Pa.", "limits": "There is no silicon channel, gate metal or fixed charge, and the layer was put at the interface by hand. The potentials have no explicit long-range electrostatics. PET-MAD's energies favour large dipoles more than r²SCAN's do, so it probably exaggerates differences between layers. The slab's free faces can set its gap. The melt's height is fixed by an assumed volume for each oxide, which the added thickness mostly repeats.", "note": "This is one small glass. Its step scatters from glass to glass by 0.6 to 1.2 V, depending on the layer, so only the mean of many is a prediction. A state's shares are as the DFT code divides it among the atoms, and another division would give other shares.", "zero_of_the_shifts": "The blank only adds HfO₂ to HfO₂, which should shift nothing, yet its vacuum step lies 0.26 ± 0.05 V from that of the stack with no layer, for an unknown cause. So the zero of these shifts is unsure by about that much, and those from the blank were mostly more negative than the measured ones.", "threshold_shift_of_all_cells_V": {"mean": 0.011, "standard_error": 0.061, "cells": 128, "mean_from_the_stack_with_no_layer": 0.276}, "r2SCAN": {"vacuum_step_hafnia_less_silica_eV": -1.736, "slab_gap_eV": 3.153, "highest_filled_state_shares": {"Si": 0.04, "O": 0.91, "Hf": 0.0, "Lu": 0.05, "Pa": 0.0}, "lowest_empty_state_shares": {"Si": 0.0, "O": 0.1, "Hf": 0.0, "Lu": 0.0, "Pa": 0.9}, "threshold_shift_V": 0.13, "largest_force_left_eV_per_angstrom": 0.336, "dopants": {"Lu": {"effective_coordination_number": 4.94, "oxygen_bond_angstrom": 2.185, "share_of_its_oxygens_on_Si": 0.58, "share_of_its_oxygens_on_Hf": 0.53}, "Pa": {"effective_coordination_number": 5.56, "oxygen_bond_angstrom": 2.179, "share_of_its_oxygens_on_Si": 0.22, "share_of_its_oxygens_on_Hf": 0.7}}, "Si_O_Si_bridges": 40, "oxygens_on_one_Si": 16, "O_O_bonds": 0}, "structure_from_the_learned_potentials": {"cell_angstrom": [10.5, 10.5, 30.0], "elements": "Si Si O O Si O O Si O Si Si Si O O O O Si Si O O O O Si O O O O O Si O Si O O O O O Si O Si O Si O O O O O O O O O Si O Si Si Si Si O Si O O O O O Si Si O O O O O O Si O Hf O Hf O O O O O O O O O Hf O Hf Hf O O O O O O Hf Hf O Hf Hf O O O O O O Hf Hf O Hf Hf Hf O O Hf O Hf O O Hf O Hf O O Hf Hf O Hf O O O O O O Hf O O O O Hf O Hf O O Lu O O Pa O O O Pa O O O O O Lu O Lu O O O O Pa Pa Lu O", "tags": "011000010001101000101101010110100101011010111000000101110001111011010101222121111121211212211212111121122221112122212222222212112221112211221111111111111111111111111111", "positions_angstrom": [[4.136, 7.156, 6.674], [7.407, 3.564, 13.329], [7.788, 3.172, 11.774], [8.192, 3.64, 8.992], [0.783, 10.255, 6.326], [3.46, 0.611, 9.358], [5.888, 6.121, 8.892], [2.576, 6.839, 11.163], [10.328, 5.417, 8.271], [1.398, 2.364, 6.819], [1.23, 7.497, 6.245], [7.235, 8.957, 12.89], [4.215, 6.226, 13.706], [1.045, 3.868, 6.395], [2.888, 2.759, 10.639], [9.166, 0.664, 9.191], [3.33, 0.616, 7.75], [4.938, 7.411, 9.289], [7.851, 9.45, 14.341], [4.761, 0.127, 7.211], [4.632, 2.186, 18.933], [5.79, 8.408, 13.533], [5.347, 4.935, 7.87], [3.443, 0.457, 11.939], [4.253, 4.158, 8.78], [3.991, 8.535, 15.4], [7.31, 9.97, 7.427], [1.517, 6.488, 10.021], [9.147, 6.833, 11.475], [4.71, 5.647, 6.555], [8.689, 3.767, 10.541], [0.608, 2.029, 8.2], [0.932, 1.259, 5.69], [1.086, 0.804, 10.515], [3.703, 7.352, 8.233], [4.688, 4.385, 11.586], [5.804, 9.42, 7.495], [5.472, 2.289, 10.289], [10.089, 3.515, 15.054], [8.168, 1.87, 7.045], [10.46, 1.574, 9.626], [9.794, 10.191, 6.922], [7.147, 5.083, 13.693], [6.156, 2.558, 13.607], [1.578, 7.124, 14.582], [0.265, 6.257, 5.802], [1.03, 7.616, 7.874], [5.348, 8.243, 6.427], [2.071, 10.156, 7.344], [5.714, 8.797, 8.999], [7.937, 3.423, 7.419], [10.033, 2.855, 10.525], [8.584, 0.428, 7.669], [2.678, 1.132, 10.674], [4.356, 3.423, 10.264], [0.041, 6.592, 14.286], [6.418, 3.913, 7.242], [10.377, 4.962, 6.708], [2.784, 7.264, 5.817], [4.141, 7.175, 10.691], [10.212, 6.808, 12.703], [8.866, 5.303, 11.01], [5.874, 2.965, 16.357], [0.256, 6.779, 9.039], [3.785, 4.912, 12.843], [7.914, 7.698, 12.068], [2.973, 2.084, 7.121], [9.663, 7.466, 10.03], [0.846, 8.879, 5.475], [9.638, 3.594, 16.628], [8.918, 4.305, 6.464], [1.386, 1.014, 15.577], [3.508, 0.305, 24.461], [10.128, 7.302, 22.998], [5.994, 2.053, 22.698], [3.338, 5.598, 20.465], [5.992, 5.552, 22.705], [4.676, 7.285, 20.893], [4.625, 8.861, 18.93], [4.591, 3.826, 20.883], [1.871, 1.966, 18.729], [9.767, 8.94, 18.604], [0.742, 9.051, 22.705], [2.119, 7.217, 20.496], [0.74, 5.553, 22.711], [5.953, 7.238, 19.238], [8.623, 3.061, 14.39], [2.215, 2.053, 24.09], [4.53, 2.285, 15.098], [8.756, 3.801, 24.466], [8.717, 2.058, 22.502], [4.608, 5.563, 18.935], [7.201, 8.843, 18.717], [3.47, 2.06, 22.506], [4.72, 5.71, 16.264], [10.127, 3.802, 22.995], [5.914, 9.621, 15.436], [1.824, 9.115, 18.85], [0.664, 0.315, 18.961], [5.88, 3.865, 19.222], [5.992, 9.052, 22.702], [2.07, 0.354, 20.585], [7.219, 2.324, 18.649], [3.468, 9.05, 22.509], [3.506, 3.802, 24.464], [8.714, 5.552, 22.509], [2.214, 5.551, 24.094], [8.518, 9.032, 20.337], [7.334, 0.322, 20.383], [3.222, 9.109, 20.376], [2.214, 9.051, 24.093], [8.522, 2.1, 20.367], [8.756, 0.305, 24.456], [8.755, 7.302, 24.468], [7.463, 9.051, 24.09], [7.368, 7.28, 20.678], [10.131, 0.303, 22.989], [6.315, 3.801, 24.515], [3.465, 5.552, 22.508], [7.465, 2.053, 24.086], [3.505, 7.302, 24.463], [4.88, 0.303, 22.991], [6.317, 0.304, 24.516], [1.065, 3.801, 24.522], [8.552, 5.515, 20.367], [7.463, 5.551, 24.093], [0.167, 4.937, 14.53], [3.208, 2.053, 20.34], [1.068, 0.303, 24.516], [1.065, 7.304, 24.525], [6.315, 7.303, 24.518], [4.957, 0.178, 16.924], [4.561, 0.302, 20.779], [7.14, 5.53, 18.814], [4.877, 3.802, 22.99], [8.717, 9.048, 22.507], [7.294, 3.802, 20.676], [9.893, 7.369, 20.806], [0.743, 2.054, 22.702], [4.878, 7.3, 22.992], [9.864, 0.22, 20.734], [0.67, 7.438, 19.087], [6.688, 7.929, 16.265], [4.868, 0.438, 14.184], [8.654, 8.797, 16.482], [2.854, 1.61, 15.877], [9.781, 1.967, 18.796], [3.117, 9.105, 13.655], [1.783, 6.482, 17.709], [3.588, 3.804, 14.041], [2.222, 8.193, 12.0], [2.81, 5.828, 15.934], [2.105, 4.055, 20.098], [1.597, 10.307, 14.46], [0.547, 0.423, 16.844], [0.544, 2.24, 14.845], [6.999, 10.161, 11.884], [6.052, 6.495, 14.74], [9.989, 5.645, 18.862], [7.829, 2.276, 16.589], [2.464, 5.512, 12.103], [9.568, 7.266, 15.355], [1.945, 4.04, 16.799], [9.827, 3.784, 20.782], [0.656, 3.782, 18.425], [5.873, 0.256, 18.713], [5.634, 1.152, 12.015], [7.484, 0.184, 16.618]]}, "structure_after_r2SCAN": {"cell_angstrom": [10.5, 10.5, 30.0], "elements": "Si Si O O Si O O Si O Si Si Si O O O O Si Si O O O O Si O O O O O Si O Si O O O O O Si O Si O Si O O O O O O O O O Si O Si Si Si Si O Si O O O O O Si Si O O O O O O Si O Hf O Hf O O O O O O O O O Hf O Hf Hf O O O O O O Hf Hf O Hf Hf O O O O O O Hf Hf O Hf Hf Hf O O Hf O Hf O O Hf O Hf O O Hf Hf O Hf O O O O O O Hf O O O O Hf O Hf O O Lu O O Pa O O O Pa O O O O O Lu O Lu O O O O Pa Pa Lu O", "tags": "011000010001101000101101010110100101011010111000000101110001111011010101222121111121211212211212111121122221112122212222222212112221112211221111111111111111111111111111", "positions_angstrom": [[4.136, 7.156, 6.674], [7.52, 3.552, 13.198], [7.747, 3.12, 11.636], [8.192, 3.64, 8.992], [0.783, 10.255, 6.326], [3.46, 0.611, 9.358], [5.888, 6.121, 8.892], [2.584, 6.792, 11.14], [10.328, 5.417, 8.271], [1.398, 2.364, 6.819], [1.23, 7.497, 6.245], [7.354, 9.026, 12.626], [4.412, 6.32, 13.484], [1.045, 3.868, 6.395], [2.92, 2.759, 10.658], [9.166, 0.664, 9.191], [3.33, 0.616, 7.75], [4.938, 7.411, 9.289], [7.99, 9.442, 14.075], [4.761, 0.127, 7.211], [4.814, 2.303, 18.405], [5.874, 8.562, 13.257], [5.347, 4.935, 7.87], [3.512, 0.417, 11.848], [4.253, 4.158, 8.78], [4.166, 8.619, 15.182], [7.31, 9.97, 7.427], [1.495, 6.447, 10.03], [9.196, 6.833, 11.397], [4.71, 5.647, 6.555], [8.742, 3.76, 10.495], [0.608, 2.029, 8.2], [0.932, 1.259, 5.69], [1.097, 0.79, 10.514], [3.703, 7.352, 8.233], [4.809, 4.336, 11.526], [5.804, 9.42, 7.495], [5.485, 2.256, 10.164], [10.293, 3.552, 14.654], [8.168, 1.87, 7.045], [10.472, 1.558, 9.618], [9.794, 10.191, 6.922], [7.328, 5.086, 13.488], [6.31, 2.551, 13.616], [1.719, 7.041, 14.526], [0.265, 6.257, 5.802], [1.03, 7.616, 7.874], [5.348, 8.243, 6.427], [2.071, 10.156, 7.344], [5.714, 8.797, 8.999], [7.937, 3.423, 7.419], [10.074, 2.848, 10.518], [8.584, 0.428, 7.669], [2.682, 1.143, 10.649], [4.382, 3.393, 10.219], [0.18, 6.601, 14.095], [6.418, 3.913, 7.242], [10.377, 4.962, 6.708], [2.784, 7.264, 5.817], [4.152, 7.157, 10.684], [10.312, 6.986, 12.553], [8.968, 5.272, 11.022], [6.169, 3.228, 16.306], [0.256, 6.779, 9.039], [3.936, 4.925, 12.764], [7.895, 7.63, 11.956], [2.973, 2.084, 7.121], [9.628, 7.487, 9.952], [0.846, 8.879, 5.475], [9.927, 3.69, 16.235], [8.918, 4.305, 6.464], [1.517, 1.063, 15.13], [3.806, 0.438, 23.872], [10.426, 7.436, 22.408], [6.292, 2.186, 22.108], [3.569, 5.765, 19.82], [6.289, 5.685, 22.115], [4.948, 7.423, 20.237], [4.895, 9.036, 18.296], [4.876, 3.993, 20.272], [2.034, 2.144, 18.209], [10.043, 9.047, 18.132], [1.04, 9.184, 22.116], [2.362, 7.437, 20.15], [1.038, 5.686, 22.121], [6.248, 7.371, 18.51], [8.791, 3.024, 14.123], [2.513, 2.187, 23.5], [4.778, 2.252, 15.125], [9.054, 3.935, 23.876], [9.015, 2.191, 21.912], [4.903, 5.687, 18.346], [7.472, 9.083, 18.24], [3.768, 2.193, 21.916], [5.108, 5.856, 15.915], [10.425, 3.936, 22.405], [6.074, 9.719, 15.185], [2.082, 9.171, 18.273], [0.918, 0.414, 18.441], [6.117, 3.989, 18.525], [6.29, 9.185, 22.113], [2.393, 0.46, 19.971], [7.408, 2.278, 18.272], [3.766, 9.184, 21.919], [3.804, 3.935, 23.874], [9.012, 5.685, 21.92], [2.512, 5.684, 23.505], [8.785, 9.166, 19.824], [7.649, 0.426, 19.99], [3.51, 9.201, 19.801], [2.511, 9.184, 23.503], [8.78, 2.21, 19.842], [9.054, 0.438, 23.866], [9.053, 7.436, 23.878], [7.76, 9.184, 23.501], [7.631, 7.384, 20.022], [10.428, 0.436, 22.399], [6.613, 3.934, 23.926], [3.763, 5.685, 21.918], [7.762, 2.187, 23.496], [3.803, 7.435, 23.873], [5.178, 0.436, 22.402], [6.615, 0.438, 23.926], [1.363, 3.934, 23.932], [8.758, 5.645, 19.775], [7.76, 5.684, 23.503], [0.216, 4.954, 14.038], [3.422, 2.258, 19.803], [1.365, 0.437, 23.926], [1.363, 7.438, 23.936], [6.612, 7.436, 23.928], [5.203, 0.593, 16.43], [4.886, 0.396, 20.219], [7.416, 5.651, 18.163], [5.175, 3.935, 22.401], [9.014, 9.182, 21.918], [7.584, 3.953, 20.03], [10.157, 7.492, 20.282], [1.04, 2.188, 22.113], [5.175, 7.434, 22.402], [10.185, 0.351, 20.184], [0.963, 7.521, 18.696], [6.812, 8.007, 16.087], [4.992, 0.477, 13.922], [8.861, 8.908, 16.186], [2.939, 1.686, 15.536], [9.979, 2.077, 18.228], [3.363, 9.189, 13.376], [2.298, 6.202, 17.878], [3.853, 3.927, 14.059], [2.244, 8.15, 11.959], [3.194, 5.936, 15.696], [2.37, 4.101, 19.713], [1.77, 10.328, 14.086], [0.634, 0.471, 16.359], [0.717, 2.275, 14.35], [7.189, 10.232, 11.619], [6.34, 6.636, 14.385], [10.221, 5.81, 18.313], [8.169, 2.341, 16.282], [2.561, 5.446, 12.059], [9.678, 7.232, 15.171], [2.09, 4.281, 16.265], [10.135, 3.911, 20.157], [0.888, 3.952, 18.034], [6.111, 0.419, 18.367], [5.794, 1.204, 11.906], [7.684, 0.284, 16.237]]}, "run_times": ["melt and quench of 2 cells with the learned potential PET-MAD, 64 runs (168 atoms): 2,762 to 5,632 s each on 4 vCPUs (AMD EPYC, Intel Xeon).", "r²SCAN relaxation, 128 runs (168 atoms): 359 to 2,607 s each on 16 vCPUs (AMD EPYC, Intel Xeon).", "HSE06 single point, 4 runs (168 atoms): 468 to 1,078 s each on 16 vCPUs (AMD EPYC, Intel Xeon)."]}